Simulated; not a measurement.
{"formula": "Cu2O", "space_group": "Pn-3m", "property": "a dopant's or impurity's charge states, levels and formation energy", "of": {"defect": "interstitial Fe"}, "series": ["Guests between the atoms in Cu2O (Pn-3m)", "Fe between the atoms in different crystals"], "results": {"r²SCAN": {"method": {"name": "r²SCAN supercell at one k-point, searched from several starting structures in PBEsol, corrected for its size, and set against HSE06's band edges, with the energies of the states that are stable or nearly so from a larger supercell of 120 atoms", "program": "VASP 6.6.1 for the supercells and the alignment of the band edges, and our DFT code for the host's permittivities, gap in HSE06 and competing phases, with our own scripts for the search, the relaxations and the size correction", "known_error": "As it's run here, against 10 measured levels of interstitials (all in Si or Ge), this method was 0.08 eV off on average, or 7% of the gap (18% at worst), where guessing mid-gap is 27% off. Any that it didn't find in the gap (2) count as at its edge. That passed our mark. The tests of the method as it's run here weren't blind: the calculation, and our rules for which values count, were refined after results on those cases had been seen, though nothing was fitted to them. Formation energies were checked only for 8 interstitial 3d metals in Si, and were 0.43 eV (16%) from measured ones on average, and mostly too low.", "formation_energies": "They are VASP's, all raised by 0.01 eV, which is our DFT code's difference from it on single points at a charge of +1, each with its own elements. That is because VASP's PAW files here are lighter."}, "values": {"host_band_gap_in_HSE06_eV": 2.03, "stable_charges": [2, 1, 0], "further_charges_may_be_stable": true, "transition_levels": [{"charges": "+2/+1", "above_valence_band_eV": 0.47, "below_conduction_band_eV": 1.56}, {"charges": "+1/0", "above_valence_band_eV": null, "below_conduction_band_eV": null}], "formation_energy_with_fermi_level_at_valence_band_top_eV": {"+2": 2.47, "+1": 2.95, "0": null}, "formation_energy_with_fermi_level_in_mid_gap_eV": 3.96, "growth_for_these_energies": {"favours_the_defect": "most", "chemical_potentials_from_elements_at_0_K_eV": {"Fe": -1.89}, "in_equilibrium_with": ["the phases into which the crystal would decompose, in its place", "elemental Cu", "solid CuO from the Materials Project", "solid Fe₂O₃ from the Materials Project"]}, "unpaired_electrons": {"+2": 4, "+1": 3}, "capture_of_a_carrier": {"charge_before": 2, "captures": "electron", "zero_phonon_line_eV": 1.56, "relaxation_energy_eV": 0.06, "mean_phonon_energy_meV": null, "huang_rhys_factor": null, "classical_barrier_to_nonradiative_capture_eV": null, "emission_peak_if_radiative_eV": 1.5, "emission_width_at_300_K_eV": 0.13}}, "bader_charges": {"method": "Bader's partition of r²SCAN's density in our DFT code, on VASP's structures and spins, in units of e. They are usually much smaller than formal charges.", "by_the_cell's_charge": {"+2": {"guest": 1.0, "nearest_neighbours": [{"element": "O", "count": 2, "mean_charge": -1.15, "in_the_perfect_crystal": -1.15}]}, "+1": {"guest": 0.89, "nearest_neighbours": [{"element": "Cu", "count": 1, "mean_charge": 0.16, "in_the_perfect_crystal": 0.57}, {"element": "O", "count": 2, "mean_charge": -1.16, "in_the_perfect_crystal": -1.15}]}}}, "second_code": {"method": "Our DFT code repeated the stable states in r²SCAN as single points on VASP's structures and spins, with its own PAW files and its own energies of the elements. It then searched each for a lower electronic state, with the spin free and the atoms held. The structures, the band edges, any change in a larger supercell and any hydrogen-like estimate are taken from the first calculation, so those aren't checked.", "levels_above_valence_band": {"(+2/+1)": {"VASP_eV": 0.47, "dft_eV": 0.49, "difference_as_percent_of_the_gap": 0.9}}, "formation_energy_from_the_elements_in_mid_gap": {"VASP_eV": 2.07, "dft_eV": 2.08, "difference_as_percent": 0.3}, "search_by_charge": {"+2": "It found no state more than 0.05 eV lower.", "+1": "It found no state more than 0.05 eV lower."}}}, "HSE06": {"method": {"name": "HSE06 supercell at one k-point, with the atoms relaxed from where r²SCAN left them after a search in PBEsol, and corrected for its size, with r²SCAN's changes of energy in a larger supercell of 120 atoms", "program": "Our DFT code, after the semilocal runs in VASP 6.6.1, with our own scripts for the search, the relaxations and the size correction", "known_error": "As it's run here, against 9 measured levels of interstitials (all in Si or Ge), this method was 0.13 eV off on average, or 12% of the gap (28% at worst), where guessing mid-gap is 26% off. Any that it didn't find in the gap (2) count as at its edge. That missed our pass mark, since it lacked over a fifth of the levels. It gave no value for 1 more. The tests of the method as it's run here weren't blind: the calculation, and our rules for which values count, were refined after results on those cases had been seen, though nothing was fitted to them."}, "values": {"host_band_gap_eV": 2.03, "stable_charges": [2, 1, 0], "further_charges_may_be_stable": true, "transition_levels": [{"charges": "+2/+1", "above_valence_band_eV": 0.53, "below_conduction_band_eV": 1.5}, {"charges": "+1/0", "above_valence_band_eV": null, "below_conduction_band_eV": null}], "capture_of_a_carrier": {"charge_before": 2, "captures": "electron", "zero_phonon_line_eV": 1.5, "relaxation_energy_eV": 0.18, "mean_phonon_energy_meV": 38, "huang_rhys_factor": null, "classical_barrier_to_nonradiative_capture_eV": 2.4, "emission_peak_if_radiative_eV": 1.32, "emission_width_at_300_K_eV": 0.25}}}, "DD-RSH-CAM": {"method": {"name": "DD-RSH-CAM supercell at one k-point, with the atoms relaxed from where r²SCAN left them after a search in PBEsol, and also from where the other hybrid did, and corrected for its size, with r²SCAN's changes of energy in a larger supercell of 120 atoms", "program": "Our DFT code, after the semilocal runs in VASP 6.6.1, with our own scripts for the search, the relaxations and the size correction", "known_error": "As it's run here, against 9 measured levels of interstitials (all in Si or Ge), this method was 0.23 eV off on average, or 20% of the gap (54% at worst), and mostly too high, where guessing mid-gap is 26% off. Any that it didn't find in the gap (2) count as at its edge. That missed our pass mark, since it lacked over a fifth of the levels. It gave no value for 1 more. The tests of the method as it's run here weren't blind: the calculation, and our rules for which values count, were refined after results on those cases had been seen, though nothing was fitted to them."}, "values": {"host_band_gap_eV": 2.34, "stable_charges": null, "transition_levels": [{"charges": "+2/+1", "above_valence_band_eV": null, "below_conduction_band_eV": null}, {"charges": "+1/0", "above_valence_band_eV": null, "below_conduction_band_eV": null}]}}}, "agreement": "The functionals r²SCAN and HSE06 agree that this defect can turn positive (a donor level), and that it is stable at a charge of +2, +1 and 0. A level counts here however deep it is, and needn't dope the crystal. Further charges may be stable in each. The defect has no settled list of charges in DD-RSH-CAM. The one level that can be compared is (+2/+1): r²SCAN and HSE06 put it 23% and 26% of the way up their gaps, and differ by 3% of the gap. Levels that aren't settled in r²SCAN, HSE06 and DD-RSH-CAM are left out of this comparison, and may differ more. These results aren't independent: the hybrids start from r²SCAN's structures and spins, or from each other's, and try no other charge, and r²SCAN takes HSE06's band edges.", "formation_energy_from_the_elements_in_mid_gap": {"about": "The guest comes from its element at 0 K, and any atom that it replaces returns to its own, so no compound limits their chemical potentials. The Fermi level is in the middle of HSE06's gap, and each method has its own lowest charge there. The elements have r²SCAN's structures and magnetic orders in each method, but for weak moments and moves worth under 0.05 eV, and any change that r²SCAN found in a larger supercell is added in each. Unless it's noted otherwise, the r²SCAN and rev-vdW-DF2 values are VASP's, shifted by our DFT code's difference from it on single points in r²SCAN. The HSE06 value comes from the same code and supercells as its levels, with no dispersion forces. The rev-vdW-DF2 value comes from single points in VASP on r²SCAN's structures and spins, at each charge within 0.5 eV of the lowest in r²SCAN. HSE06's and rev-vdW-DF2's formation energies haven't been checked against measurements.", "r²SCAN": {"program": "VASP, shifted towards our DFT code", "charge": 1, "energy_eV": 2.08}, "HSE06": {"no_value": "It isn't settled in this method."}, "rev-vdW-DF2": {"program": "VASP, shifted towards our DFT code", "charge": 1, "energy_eV": 2.4}, "agreement": {"on_the_sign": "they agree", "spread_eV": 0.32, "spread_as_percent_of_the_mean_size": 14}}, "explaining_quantities": {"about": "These are for the first supercell, and the charges that came out stable, except those whose energy is only an estimate. Each functional relaxes from the last one's structure, and stops once it's predicted to gain under 8 meV more (16 in r²SCAN, after its first step), so distances may be a few hundredths of an Å off its own minimum, or still the last one's. One k-point can split bonds that should be equal, by as much as 6% for a soft centre in a narrow gap, and so a splitting of that size doesn't show a real distortion. A guest's move off its site may be false too. Orbitals are Kohn–Sham ones at the supercell's one k-point, which misses the band edges, and count from that functional's own valence-band top with no correction for the cell's charge, so they aren't transition levels. The nearest atoms needn't all be bonded.", "host_band_edges_on_r²SCAN's_structure_with_the_mean_potentials_aligned": {"r²SCAN": {"valence_band_top_eV": 0.0, "conduction_band_bottom_eV": 0.79}, "HSE06": {"valence_band_top_eV": -0.82, "conduction_band_bottom_eV": 1.21}}, "host_static_permittivity_in_r²SCAN_principal_values": [9.2, 9.2, 9.2], "r²SCAN": {"moments_and_shares": "within VASP's atomic spheres", "by_charge": {"+2": {"nearest_atoms_Å": {"O": [1.85, 1.86], "Cu": [2.3, 2.61]}, "largest_move_of_a_host_atom_Å": 1.78, "the_cell's_moment_μB": 4, "moment_on_the_guest_μB": 3.13, "highest_filled_orbital": {"eV": -0.2, "percent_on_the_guest": 1}, "lowest_empty_orbital": {"eV": 0.13, "percent_on_the_guest": 22}}, "+1": {"nearest_atoms_Å": {"O": [1.86, 1.86], "Cu": [2.26, 2.67]}, "largest_move_of_a_host_atom_Å": 1.8, "the_cell's_moment_μB": 3, "moment_on_the_guest_μB": 2.97, "highest_filled_orbital": {"eV": 0.12, "percent_on_the_guest": 24}, "lowest_empty_orbital": {"eV": 0.87, "percent_on_the_guest": 8}}}}, "HSE06": {"moments_and_shares": "Hirshfeld's and Voronoi's, in our DFT code", "by_charge": {"+2": {"nearest_atoms_Å": {"O": [1.84, 1.92], "Cu": [2.54, 2.63]}, "largest_move_of_a_host_atom_Å": 2.18, "the_cell's_moment_μB": 4, "moment_on_the_guest_μB": 3.42, "highest_filled_orbital": {"eV": -0.17, "percent_on_the_guest": 1}, "lowest_empty_orbital": {"eV": 1.48, "percent_on_the_guest": 31}}, "+1": {"nearest_atoms_Å": {"O": [1.86, 1.86], "Cu": [2.26, 2.69]}, "largest_move_of_a_host_atom_Å": 1.84, "the_cell's_moment_μB": 3, "moment_on_the_guest_μB": 3.09, "highest_filled_orbital": {"eV": 0.38, "percent_on_the_guest": 22}, "lowest_empty_orbital": {"eV": 2.07, "percent_on_the_guest": 6}}}}, "DD-RSH-CAM": {"moments_and_shares": "Hirshfeld's and Voronoi's, in our DFT code", "by_charge": {"+2": {"is_settled": false, "nearest_atoms_Å": {"O": [1.88, 1.89], "Cu": [2.59, 2.86]}, "largest_move_of_a_host_atom_Å": 2.46, "the_cell's_moment_μB": 4, "moment_on_the_guest_μB": 3.49, "highest_filled_orbital": {"eV": 0.68, "percent_on_the_guest": 0}, "lowest_empty_orbital": {"eV": 2.79, "percent_on_the_guest": 13}}, "+1": {"is_settled": false, "nearest_atoms_Å": {"O": [1.89, 1.9], "Cu": [2.34, 2.66]}, "largest_move_of_a_host_atom_Å": 1.93, "the_cell's_moment_μB": 3, "moment_on_the_guest_μB": 3.48, "highest_filled_orbital": {"eV": 0.89, "percent_on_the_guest": 22}, "lowest_empty_orbital": {"eV": 3.03, "percent_on_the_guest": 5}}}}}, "structure": {"host": {"relaxed_in": "r²SCAN", "relaxed_by": "our DFT code", "origin_choice": 2, "cell": {"a": 4.247}, "sites": [["Cu", "4b", 0, 0, 0], ["O", "2a", 0.25, 0.25, 0.25]], "starting_structure": "a measured one from the Crystallography Open Database"}, "defect_in_r²SCAN": {"supercell_vectors_Å": [[0.0, -4.247, -8.493], [-8.493, 0.0, 4.247], [-4.247, 8.493, 0.0]], "the_16_nearest_atoms_from_the_guest_by_charge_Å": {"+2": [["O", 1.21, -0.7, -1.22], ["O", -1.06, 1.15, 1.02], ["Cu", 0.51, 2.09, -0.8], ["Cu", -1.89, -1.75, -0.38], ["Cu", 0.3, -1.86, 1.81], ["Cu", 2.33, 0.45, 1.73], ["Cu", 0.16, 2.36, 1.77], ["Cu", -1.72, 0.5, -2.35], ["O", -0.71, -2.81, 0.57], ["Cu", -2.16, 0.1, 2.01], ["Cu", 2.35, -1.77, -0.23], ["Cu", 0.24, -1.71, -2.42], ["Cu", -1.88, 2.34, -0.17], ["O", 1.33, -0.7, 2.8], ["Cu", 2.2, 0.45, -2.29], ["O", -2.89, -0.54, -1.34]], "+1": [["O", 1.22, -0.76, -1.18], ["O", -1.07, 1.09, 1.07], ["Cu", 0.55, 2.05, -0.77], ["Cu", -1.91, -1.83, -0.37], ["Cu", 0.31, -1.91, 1.85], ["Cu", 0.18, 2.29, 1.8], ["Cu", -1.87, 2.26, -0.17], ["Cu", -1.74, 0.44, -2.36], ["Cu", -2.16, 0.02, 2.04], ["Cu", 2.35, 0.39, 1.78], ["Cu", 0.24, -1.76, -2.39], ["Cu", 2.36, -1.82, -0.18], ["O", -0.69, -2.86, 0.59], ["Cu", 2.2, 0.4, -2.25], ["O", -2.89, -0.6, -1.32], ["O", 1.35, -0.76, 2.85]]}}}, "notes": {"on all the methods": ["Charges from +4 to 0 were calculated, in a supercell of 54 atoms whose images lie 9.5 Å apart. There, at one mean-value k-point, away from Γ, VASP relaxed 50 defect structures with PBEsol, and then, with r²SCAN, the best at each charge that the defect held. A relaxation stops, often at its first step in the second functional, once it is predicted to gain under 4 meV more in the first or 8 meV in the second (16 after its first step), and that gain is counted. One that runs out of steps may have up to 50 meV left. The size correction (after Kumagai and Oba) uses a static permittivity of 9.2. Of the structures in PBEsol, 24 began from random places, at charges of +2 and +1. Where PBEsol left other forms near the best there, the lowest few were relaxed in r²SCAN too. That stage, with its finds carried to nearby charges, lowered the first supercell's own state by 0.23 eV at +2 and 0.26 eV at +1.", "Only its likeliest places and some random ones were calculated, so a lower one may have been missed.", "A guest that takes a host atom's site, and leaves that atom between the others, can count as this defect too, but the search often misses such forms. The values aren't compared with those of the two as separate defects, which may cost less.", "Only the nearest neighbours are listed, so longer bonds may be left out.", "Every value leaves out spin–orbit coupling, which in r²SCAN narrows the host's gap by 0.09 eV (11%).", "The host was relaxed with its symmetry kept. On a coarser k-mesh that both codes took, VASP's gap with the supercell's PAW files differs from our DFT code's in HSE06 by +0.007 eV (+0.4%), and in DD-RSH-CAM by +0.018 eV (+0.8%).", "DD-RSH-CAM's share of exact exchange comes from the electronic permittivity in r²SCAN, and wasn't made self-consistent. Fitted to the screening in the random-phase approximation on r²SCAN's bands, its inverse range is 1.37 Å⁻¹.", "The search can still miss a lower structure. In 91 settled defects of a random sample, twelve further random starting structures at each charge that they held lowered the least energy at some Fermi level by over 0.1 eV in 11, in r²SCAN's first supercell. The median of those falls was 0.4 eV (17% of the gap), and the largest 1.9 eV. Counting unstable charges too, 27 of 424 states fell by over 0.1 eV. This record's values include no such further random structures.", "At a charge of +2 and +1, the stage with random starts replaced the search's earlier state, for a gain of under 0.5 eV. That earlier state didn't go on to any larger supercell or hybrid, where it could be the lower. ", "To scale any error here, 0.1 eV is 4.9% of this crystal's gap in HSE06. The tests and other runs of ours that the methods' notes cite mostly used earlier builds of the programs."], "on r²SCAN": ["Aligned by the mean electrostatic potential, HSE06's valence-band top lies 0.82 eV below r²SCAN's, and its conduction-band bottom 0.42 eV above r²SCAN's, whose gap is 0.79 eV with the supercell's settings. Unless it is said below, a deep level stays put while those edges move, so its depth changes by that edge's shift.", "With r²SCAN, VASP also relaxed the states that are stable or nearly so in a larger supercell, of 120 atoms whose images lie 12.7 Å apart, and corrected them likewise. That changed their energies by −0.07 eV at +2 and −0.01 eV at +1. The results include those changes, while the structures and the relaxation that follows a capture are the first cell's. Any other charge takes the change of the nearest one that was repeated. Counting from the valence-band top, the first cell alone gave (+2/+1) at 0.41 eV; (+1/0) not settled.", "The level (+1/0) isn't given: a further electron may well be held like the one before it, but this method can't show how deeply. It isn't known whether the defect can turn negative.", "At a charge of +2, with four unpaired electrons and 78% of the atoms' spin on one Fe, it has 2 O at 1.86 Å, and one Cu atom has moved 1.8 Å away from it. At a charge of +1, with three unpaired electrons and 89% of the atoms' spin on one Fe, it has 2 O at 1.86 Å and 1 Cu at 2.26 Å, and one Cu atom has moved 1.8 Å away from it.", "These energies put the crystal 34 meV per atom above its competing phases of other formulas, so it is taken as level with them, which narrows the chemical potentials' range or fixes them. From its element at 0 K, whatever else that would form, it costs 1.89 eV less.", "At a charge of +2 the defect can capture an electron from the conduction-band bottom, which frees 1.56 eV. The atoms then move, by 1.1 amu^½ Å in mass-weighted distance, and give 0.06 eV to phonons, so the emission peaks at 1.50 eV. Of that relaxation, 0.02 eV is the correction for the cell's size, mostly for the ions' polarisation beyond it. The motion and its forces are only those within the cell. They relax too little within the cell for the phonons' energy to be told from noise, but by a classical estimate the band is 0.13 eV wide at half its height at 300 K. As it came, that energy is 35 meV, for a Huang–Rhys factor of 1.8, which is only for information. The two states' parabolas cross 8.9 eV up, which is the classical barrier to capture without light. Any error in HSE06's gap passes into these energies. This isn't the light of a transition within Fe's own d or f shells, which wasn't calculated. With so little relaxation the barrier can't be told from noise either. In our tests of an earlier version of this method in GaN, emission peaks were 0.15 to 0.9 eV too low, or 4 to 26% of its gap.", "Where Fe has a partly filled d or f shell, its levels are less sure, since r²SCAN misplaces such a shell.", "These further numbers aren't settled. A state at a charge of 0 isn't counted, since some of the charge is in a band. If it is counted, then by r²SCAN's own states, at +4, +2, +1 and 0, (+1/0) lies 0.35 eV inside the conduction band. A carrier in a wide orbital is counted from its band edge there, and moves with it from r²SCAN to HSE06. The energy of so spread an electron depends on the cell. At its one k-point, the perfect crystal's lowest empty level lies 0.35 eV above the conduction-band bottom.", "These numbers aren't settled, and are only for information. With the Fermi level at the valence-band top, the formation energy came out at 4.83 eV or less at a charge of 0. A bound isn't a run's energy, but that of the next charge with a weakly bound carrier added.", "O₂ is taken as no richer than at 1000 K and 1 bar, and all else is at 0 K.", "The level (+2/+1) lies inside r²SCAN's own valence band, and would leave the gap if it moved with that edge to HSE06's.", "The chemical potentials rest on energies at 0 K in r²SCAN, by our DFT code, of the elements, the host and any competing phases, each relaxed within its symmetry and searched for lower magnetic states in small cells. Those phases were picked from lists of known and predicted crystals by earlier calculations and learned potentials' estimates, so one may have been missed. Unmeasured cells that seem to be only the host with a little of the guest weren't counted.", "At a charge of +1 it has in effect taken one Cu's site in the first supercell, so the atom without a site is the host's."], "on HSE06": ["Our DFT code then relaxed the perfect cell and three of the defect's structures in HSE06, on the same lattice. The perfect cell's atoms hardly moved. The valence-band top is the perfect cell's highest level, moved by HSE06's step from its k-point to the true top, and the gap of 2.0 eV is HSE06's by our DFT code.", "At each structure's end our DFT code searched for a lower electronic state, with the net spin free. The atoms were held in that search, so it can miss a state that is lower only once they have moved. For the states that count it found none more than 0.03 eV lower.", "With r²SCAN, VASP also relaxed the states that are stable or nearly so in a larger supercell, of 120 atoms whose images lie 12.7 Å apart, and corrected them likewise. That changed their energies by −0.07 eV at +2 and −0.01 eV at +1. HSE06 wasn't run in that cell, and its energies at those charges are given the same changes. Any other charge takes the change of the nearest one that was repeated.", "As the Fermi level rises through the gap, the defect's charge goes from +2 to +1, then 0. (+2/+1) lies 0.53 eV above the valence-band top and 1.50 eV below the conduction-band bottom. (+1/0) isn't settled: at a charge of 0, a further electron may well be held like the one before it, but this method can't show by how much. It isn't known whether the defect can turn negative.", "Counting from the valence-band top, the study from r²SCAN's energies, in the same gap, has (+2/+1) at 0.47 eV; (+1/0) not settled.", "At a charge of +2, with four unpaired electrons and 85% of the atoms' spin on one Fe, it has 2 O at 1.84 to 1.92 Å, and one Cu atom has moved 2.2 Å away from it. At a charge of +1, with three unpaired electrons and 86% of the atoms' spin on one Fe, it has 2 O at 1.86 Å and 1 Cu at 2.26 Å, and one Cu atom has moved 1.8 Å away from it.", "The defect's own relaxation in HSE06 gained 0.49 eV at +2, 0.06 eV at +1 and 0.04 eV at 0.", "At a charge of +2 the defect can capture an electron from the conduction-band bottom, which frees 1.50 eV. The atoms then move, by 9.7 amu^½ Å in mass-weighted distance, and give 0.18 eV to phonons, so the emission peaks at 1.32 eV. Of that relaxation, 0.05 eV is the correction for the cell's size, mostly for the ions' polarisation beyond it. The motion and its forces are only those within the cell. By the forces that set off that motion, the phonons' mean energy is 38 meV. That makes the band 0.19 eV wide at half its height in the cold, and 0.25 eV at 300 K. The two states' parabolas cross 2.4 eV up, which is the classical barrier to capture without light. Any error in HSE06's gap passes into these energies. Stiff modes rule the phonons' mean energy, and far softer ones the atoms' motion, so that Huang–Rhys factor can't be trusted. This isn't the light of a transition within Fe's own d or f shells, which wasn't calculated. This hybrid's light, as it's calculated here, wasn't checked against measurement.", "Where Fe has a partly filled d or f shell, its levels are less sure, since its starting structures and spins come from semilocal functionals, and a hybrid too can misplace such a shell.", "These further numbers aren't settled. By HSE06's own states, at +2, +1 and 0, (+1/0) lies 0.05 eV inside the conduction band. The energy of so spread an electron depends on the cell. At its one k-point, the perfect crystal's lowest empty level lies 0.37 eV above the conduction-band bottom, and the electron gains up to 0.19 eV by exchange with itself.", "At a charge of +2 and +1 it has in effect taken one Cu's site in the first supercell, so the atom without a site is the host's."], "on DD-RSH-CAM": ["Our DFT code then relaxed the perfect cell and five of the defect's structures in DD-RSH-CAM, on the same lattice. The perfect cell's atoms hardly moved. The valence-band top is the perfect cell's highest level, moved by DD-RSH-CAM's step from its k-point to the true top, and the gap of 2.3 eV is DD-RSH-CAM's by our DFT code. DD-RSH-CAM's share of exact exchange falls from 100% at short range to 12% at long range, which is the inverse of the crystal's electronic permittivity, and is half way between at 0.3 Å. In our tests DD-RSH-CAM gives Cu₂O its measured gap, but makes those of CuCl, CuBr and CuI 0.5 to 0.8 eV too wide.", "At each structure's end our DFT code searched for a lower electronic state, with the net spin held, since that search didn't finish in the perfect cell. The atoms were held in that search, so it can miss a state that is lower only once they have moved. For the states that count it found none more than 0.03 eV lower.", "At a charge of +2 the defect was also relaxed from the structure and spin that it has in HSE06, which gave no clearly lower state that it holds tightly. At a charge of +1 the defect was also relaxed from the structure and spin that it has in HSE06, which gave no clearly lower state that it holds tightly.", "With r²SCAN, VASP also relaxed the states that are stable or nearly so in a larger supercell, of 120 atoms whose images lie 12.7 Å apart, and corrected them likewise. That changed their energies by −0.07 eV at +2 and −0.01 eV at +1. DD-RSH-CAM wasn't run in that cell, and its energies at those charges are given the same changes. Any other charge takes the change of the nearest one that was repeated.", "As the Fermi level rises through the gap, the defect's charge seems to go from +2 to +1, then 0. (+2/+1) isn't settled, and came out 1.48 eV above the valence-band top and 0.86 eV below the conduction-band bottom. (+1/0) isn't settled: at a charge of 0, a further electron may well be held like the one before it, but this method can't show by how much. It isn't known whether the defect can turn negative.", "Counting from the valence-band top, the study from r²SCAN's energies, in HSE06's gap of 2.0 eV, has (+2/+1) at 0.47 eV; (+1/0) not settled. That puts (+2/+1) 1.56 eV below HSE06's conduction-band bottom.", "At a charge of +2, with four unpaired electrons and 31% of the atoms' spin on one Fe, it has 2 O at 1.88 Å, and one Cu atom has moved 2.5 Å away from it. At a charge of +1, with three unpaired electrons and 36% of the atoms' spin on one Fe, it has 2 O at 1.90 Å, and one Cu atom has moved 1.9 Å away from it.", "The defect's own relaxation in DD-RSH-CAM gained 0.41 eV at +2, 0.20 eV at +1 and 0.13 eV at 0.", "The following capture's numbers are only for information, and aren't settled, since its level isn't. At a charge of +1 the defect can capture a hole from the valence-band top, which frees 1.48 eV. The atoms then move, by 11.9 amu^½ Å in mass-weighted distance, and give 0.37 eV to phonons, so the emission peaks at 1.11 eV. Of that relaxation, 0.06 eV is the correction for the cell's size, mostly for the ions' polarisation beyond it. The motion and its forces are only those within the cell. Any error in DD-RSH-CAM's gap passes into these energies. So this capture's relaxation may include a step from one well to another, which one pair of parabolas doesn't describe, and no phonon energy, Huang–Rhys factor, barrier or width is given.", "Where Fe has a partly filled d or f shell, its levels are less sure, since its starting structures and spins come from semilocal functionals, and a hybrid too can misplace such a shell. ", "These further numbers aren't settled. By DD-RSH-CAM's own states, at +2, +1 and 0, (+1/0) lies 0.36 eV inside the conduction band. The energy of so spread an electron depends on the cell. At its one k-point, the perfect crystal's lowest empty level lies 0.43 eV above the conduction-band bottom, and the electron gains up to 0.25 eV by exchange with itself.", "At a charge of +2 and +1 it has in effect taken one Cu's site in the first supercell, so the atom without a site is the host's."]}, "run_times": ["HSE06 single point, with a search for lower states, in our DFT code, 2 runs (54 to 55 atoms): 450 to 1,648 s each on 8 vCPUs (AMD EPYC, Intel Xeon).", "HSE06 relaxation, with a search for lower states, in our DFT code, 5 runs (54 to 55 atoms): 210 to 2,091 s each on 8 vCPUs (AMD EPYC).", "HSE06 band edges of the host in our DFT code (6 atoms): 7 s on 16 vCPUs (AMD EPYC).", "DD-RSH-CAM single point, with a search for lower states, in our DFT code, 2 runs (54 to 55 atoms): 1,910 to 2,666 s each on 8 vCPUs (AMD EPYC, Intel Xeon).", "DD-RSH-CAM relaxation, with a search for lower states, in our DFT code, 7 runs (54 to 55 atoms): 681 to 10,981 s each on 8 vCPUs (AMD EPYC, Intel Xeon).", "DD-RSH-CAM band edges of the host in our DFT code (6 atoms): 8 s on 16 vCPUs (AMD EPYC).", "HSE06 single point of a reference in our DFT code (1 atoms): 72 s on 8 vCPUs (AMD EPYC).", "r²SCAN single point, with a search for lower states, in our DFT code, 3 runs (54 to 55 atoms): 72 to 158 s each on 8 vCPUs (AMD EPYC, Intel Xeon).", "r²SCAN single point of a reference in our DFT code (1 atoms): 8 s on 8 vCPUs (AMD EPYC)."]}